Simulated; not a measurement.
{"formula": "AgIn2AsS2", "space_group": "I-4m2", "property": "surface energy and band edges", "of": {"face": "(0 0 1)", "termination": "half a plane of Ag, with S at 1.47 Å beneath it as cut"}, "method": {"name": "r²SCAN+rVV10 on a slab, with HSE06 for the band edges that are marked so", "program": "dft", "known_error": "In our tests on ten faces, ionisation energies were on average 0.4 eV off in HSE06 and 0.8 in r²SCAN, and up to 1.1 and 1.7 too low (MgO), and seven faces' affinities 0.3 and 0.4 eV off on average, and up to 0.9 and 1.2; the surface energy is untested."}, "notes": ["Those differ slightly, which adds to the error of any difference between the runs, and can by itself fail a check.", "The cut leaves half of one plane on each side, and a face that ends in a whole plane can have very different values.", "The cut breaks 11.6 Ag–S (2.54 Å) bonds per nm², for the two new faces together.", "The slab is bare and stoichiometric. A learned potential (PET-OMat) chose its cut and starting positions, from which r²SCAN+rVV10 relaxed it, with its middle held. A reconstruction may have been missed.", "The remaining notes are on the crystal's structure and ground state.", "r²SCAN+rVV10 puts Cu's and Ag's filled d levels too high, so such a compound's gap is typically 0.6 to 1.1 eV too narrow, and can close."], "caution": "Some of these results are doubtful; see the notes after them.", "structure": {"cell": {"a": 4.153, "c": 17.762}, "sites": [["Ag", "2a", 0, 0, 0], ["In", "4e", 0, 0, 0.3378], ["As", "2c", 0, 0.5, 0.25], ["S", "4f", 0, 0.5, 0.5826]], "relaxed_in": "r²SCAN+rVV10", "starting_structure": "a calculated one, made by putting other elements into a structure from the Materials Project or the Crystallography Open Database and relaxing it with the learned potential PET-OMat", "slab": {"atoms": 36, "thickness_A": 26.6, "surface_cell": {"a": 5.87, "b": 5.87, "gamma": 90.0}}}, "values": {"surface_energy_J_per_m2": 0.38, "ionisation_energy_eV": 5.39, "electron_affinity_eV": 5.15, "ionisation_energy_hse06_eV": 5.71, "electron_affinity_hse06_eV": 4.91, "gap_at_face_eV": 0.24, "tensile_surface_stress_averaged_over_directions_N_per_m": 0.1, "outer_atoms_move_out_from_slab_middle_A": {"Ag": -1.19}}, "ground_state": {"method": "r²SCAN+rVV10", "program": "dft", "energy_above_hull_meV_per_atom": 54, "magnetic_order": "none"}, "notes_on_the_results": {"notes": ["Relaxing moves Ag atoms by up to 1.2 Å, so the values are of a face that has rearranged, and may no longer end as it was cut."]}, "run_times": {"this_property": ["The learned potential PET-OMat, first guess at the structure, which DFT may not use (6 atoms): 10 s on 4 vCPUs (Intel Xeon).", "The learned potential PET-OMat, screening and relaxations of candidate slabs, 3 runs (at most 128 atoms): from 27 s (1 face) to 3.7 min (13 faces) on 16 vCPUs (AMD EPYC), summing to 4.7 min.", "r²SCAN+rVV10 relaxation in a fixed cell (24 atoms, 16 k-points, cell with vacuum, 5 steps): 84 s on 4 vCPUs (Intel Xeon Platinum 8175M).", "r²SCAN+rVV10 relaxation in a fixed cell, 6 runs (cell with vacuum): from 28 s (36 atoms, 16 k-points, 2 steps) to 2.6 min (48 atoms, 27 k-points, 6 steps) on 16 vCPUs (AMD EPYC), summing to 7.0 min.", "r²SCAN+rVV10 single point, 4 runs: from 23 s (24 atoms, 9 k-points, cell with vacuum) to 36 s (6 atoms, 255 k-points) on 4 vCPUs, summing to 1.9 min.", "r²SCAN+rVV10 single point, 8 runs: from 17 s (30 atoms, 6 k-points, cell with vacuum) to 2.6 min (48 atoms, 56 k-points, cell with vacuum) on 16 vCPUs (AMD EPYC), summing to 7.9 min.", "r²SCAN+rVV10 single point with band energies, 3 runs (cell with vacuum): from 51 s (36 atoms, 25 k-points, bands at 28 k-points) to 4.0 min (48 atoms, 56 k-points, bands at 21 k-points) on 16 vCPUs (AMD EPYC), summing to 6.4 min.", "r²SCAN+rVV10 single point with band energies (6 atoms, 147 k-points, bands at 1 k-point): 8 s on 4 vCPUs (AMD EPYC).", "HSE06 single point (6 atoms, 147 k-points): 17 s on 16 vCPUs (AMD EPYC).", "HSE06 single point, 4 runs: from 39 s (6 atoms, 147 k-points) to 22 min (30 atoms, 10 k-points, cell with vacuum) on 16 vCPUs, summing to 46 min.", "HSE06 single point with band energies (6 atoms, 147 k-points, bands at 3 k-points): 37 s on 16 vCPUs (AMD EPYC).", "Together these used 20 vCPU-hours.", "These runs were for 3 cuts of its faces together."]}}